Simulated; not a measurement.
{"formula": "FrLi(NH2)2", "space_group": "P6_222", "property": "refractive index and optical absorption", "method": {"name": "r²SCAN by independent particles, moved to HSE06's gap, without excitons, local fields, phonons or spin–orbit coupling", "program": "dft", "known_error": "In our tests on 54 crystals with direct gaps over 1.2 eV, it missed the refractive index measured below the gap by 3% on average, while Abbe numbers were about a quarter too high, and absorption near the edge was often only half the measured."}, "notes": ["The onsets share the error of HSE06's gap. In our tests on 150 semiconductors to which it gave 1 to 4 eV, HSE06 missed the measured gap by 0.3 eV on average, and was up to about 1 eV too narrow in ionic ones.", "The remaining notes are on the crystal's structure and ground state.", "Nearly all the compounds of Fr from which the hull is built are copies of like elements' compounds, so a missing competing phase is likelier than usual.", "The gap in r²SCAN is typically 20 to 30% too narrow, by our tests."], "values": {"refractive_index_at_long_wavelengths": 1.73, "electronic_permittivity": 2.99, "refractive_index_at_589_nm": 1.76, "refractive_index_at_589_nm_by_polarisation": {"across c": 1.75, "along c": 1.8}, "birefringence_at_long_wavelengths": 0.034, "birefringence_at_589_nm": 0.05, "abbe_number": 26, "onset_of_direct_absorption_at_1_per_μm_eV": 3.27, "onset_above_band_gap_eV": 0.07, "onset_of_direct_absorption_at_10_per_μm_eV": 5.34, "direct_absorption_at_589_nm_per_μm": 0, "efficiency_of_an_ideal_solar_cell_0.5_μm_thick_by_direct_absorption_percent": 2.2}, "structure": {"cell": {"a": 6.431, "c": 8.409}, "sites": [["Fr", "3c", 0.5, 0, 0], ["Li", "3b", 0, 0, 0.5], ["N", "6i", 0.1414, 0.2828, 0], ["H", "12k", 0.0933, 0.397, 0.0504]], "relaxed_in": "r²SCAN", "starting_structure": "a guess, made by putting other elements into another crystal's structure, with its cell estimated from like compounds, by learned potentials and a fit to DFT's volumes"}, "ground_state": {"method": "r²SCAN", "program": "dft", "energy_above_hull_meV_per_atom": 0, "magnetic_order": "none"}, "notes_on_the_results": {"notes": ["Every transition is moved up by 0.76 eV, which makes the least direct gap 3.20 eV, as in HSE06. That is also its band gap, to within 0.02 eV.", "The transition across r²SCAN's least direct gap, at Γ, is allowed: its Kane energy 2|p|²/m is 1.09 eV, as a mean over polarisations (0.00 across c and 3.3 along c).", "Some polarisation reaches 1 per μm at 3.21 eV, and at 3.63 eV all of them do, a spread of 0.42 eV. By axis, it is first reached at 3.63 eV across c and 3.21 eV along c.", "Up to 10 eV, the mean ε₂, smoothed by 0.1 eV, has a peak of 2.6 at 7.4 eV.", "Sunlight (AM1.5G) offers 1.1 mA/cm² above the band gap of 3.19 eV, of which a film 500 nm thick on a mirror, with no reflection at its front, absorbs 0.8. With only the radiative loss of a perfect absorber with that gap, a film's efficiency would be 2.2%."]}, "run_times": {"this_property": ["HSE06 single point with band energies (24 atoms, 48 k-points, bands at 4 k-points): 32 s on 32 vCPUs (AMD EPYC).", "r²SCAN single point with independent-particle optics, 2 runs (24 atoms, 100 k-points): 39 s (1 k-point for the optics, 34 empty bands) and 12 min (68 empty bands, k·p interpolation between the k-points) on 4 vCPUs (Intel Xeon).", "Together these used 70 vCPU-minutes."]}}